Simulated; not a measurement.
{"formula": "VCoNiRh", "space_group": "Pmmm", "property": "orbital make-up of the electronic states", "method": {"name": "r²SCAN, with Löwdin's projections of the states", "program": "our DFT code", "known_error": "In our tests on 61 crystals, our DFT code and VASP agreed within 0.05 eV on a centre and 1 point on a share nine times in ten, but another choice of orbitals often changes a share by 10 to 60% of itself, and typically moves a centre by 0.1 eV, or by 0.3 for an early metal's d and 0.7 for a metal's p."}, "notes": ["Our DFT code projects the states on free atoms' orbitals, made orthogonal by Löwdin's method, and our own script averages over energy, so counts and shares are approximate.", "A shell's centre is the mean energy of the middle 80% of its filled states, over all its element's atoms, and its marks are the means around their 10% and 90% points. Its count includes its share of the bonds, so a formally empty shell has one too.", "Energies are from the Fermi level, and states are counted down to −12 eV, or −17 for V 3d. A shell may have gaps between its marks, so its centre is a mean and needn't be a level. Weight in a distant band can pull a mark far out, and the centre too.", "Densities of states are of both spins, and are converged to about 5%, except beside narrow peaks and in dips. Those at the Fermi level are averaged over about 0.1 eV, so beside a steep edge they take in its tail.", "The rest of the states lies in shells that aren't named, such as most elements' outer s, or in no orbital, as between the atoms. Most metals' empty p shells aren't projected on, so their neighbours' counts and shares take in part of that weight.", "The remaining notes are on the crystal's structure and ground state.", "r²SCAN puts the magnetic metals Cr, Fe and Co too low in energy beside many of their compounds, so one that has been made can seem unstable, most of all where that element is among its competing phases.", "r²SCAN can give a metal moments that are too large, or that the real one lacks, and can choose the wrong order."], "values": {"filled_shells": {"V 3d": {"electrons_per_atom": 3.8, "centre_eV": -2.8, "lower_mark_eV": -5.2, "upper_mark_eV": -0.8}, "Co 3d": {"electrons_per_atom": 7.8, "centre_eV": -2.63, "lower_mark_eV": -4.7, "upper_mark_eV": -0.8}, "Ni 3d": {"electrons_per_atom": 8.8, "centre_eV": -2.36, "lower_mark_eV": -4.4, "upper_mark_eV": -1.1}, "Rh 4d": {"electrons_per_atom": 8.3, "centre_eV": -3.65, "lower_mark_eV": -5.5, "upper_mark_eV": -1.3}}, "states_at_the_fermi_level_per_eV_per_atom": 0.44, "mean_states_per_eV_per_atom_in_ranges_from_the_fermi_level": {"−1.5 to 0 eV": 1.03, "−0.3 to 0 eV": 0.39, "0 to 0.3 eV": 0.68, "0 to 1.5 eV": 1.44}, "shares_at_the_fermi_level_percent": {"V 3d": 35, "Co 3d": 31, "Ni 3d": 14, "Rh 4d": 14, "the rest": 6}, "states_at_the_fermi_level_per_eV_per_atom_of_its_element": {"V 3d": 0.62, "Co 3d": 0.54, "Ni 3d": 0.25, "Rh 4d": 0.25}}, "structure": {"cell": {"a": 3.582, "b": 3.634, "c": 3.665}, "sites": [["V", "1a", 0, 0, 0], ["Co", "1d", 0.5, 0, 0.5], ["Ni", "1g", 0, 0.5, 0.5], ["Rh", "1f", 0.5, 0.5, 0]], "relaxed_in": "r²SCAN", "starting_structure": "a calculated one from the Alexandria database"}, "ground_state": {"method": "r²SCAN", "program": "our DFT code", "energy_above_hull_meV_per_atom": 13, "magnetic_order": "ferrimagnetic"}, "notes_on_the_results": {"notes": ["Within 1.5 eV of the Fermi level the density of states, per eV and atom and averaged over about 0.1 eV, is highest (1.90) at +0.95 eV. It stays above half of that from +0.28 to +1.48 eV. Within 1.5 eV of the Fermi level it is lowest (0.39) at −0.15 eV."]}, "run_times": {"this_property": ["Our DFT code, r²SCAN single point with density of states (4 atoms, 10×10×10 k-mesh, 18×18×18 k-mesh for the density of states, spin-polarised): 34 s on 16 vCPUs (AMD EPYC)."]}}